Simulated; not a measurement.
{"formula": "InZrTe", "space_group": "P4/nmm", "property": "band gap", "method": {"name": "HSE06, without phonons or spin–orbit coupling, but for the values that name the coupling", "program": "dft", "known_error": "In our tests HSE06 closed several narrow gaps, of up to 0.3 eV, and an optical one of 0.75 eV. A zero can also be false where the real crystal has a lower symmetry."}, "notes": ["The calculation keeps the crystal's symmetry, so it could miss a gap that needs orbitals or charges to order, or atoms to pair."], "values": {"band_gap_eV": 0.0, "band_gap_with_spin_orbit_eV": 0.0}, "structure": {"origin_choice": 2, "cell": {"a": 4.038, "c": 8.953}, "sites": [["In", "2a", 0.75, 0.25, 0], ["Zr", "2c", 0.25, 0.25, 0.2708], ["Te", "2c", 0.25, 0.25, 0.6232]], "relaxed_in": "r²SCAN", "starting_structure": "a calculated one from the Alexandria database"}, "ground_state": {"method": "r²SCAN", "program": "dft", "energy_above_hull_meV_per_atom": 55, "band_gap_eV": 0.0, "band_gap_with_spin_orbit_eV": 0.0, "magnetic_order": "none"}, "notes_on_the_results": {"notes": ["When HSE06 is made self-consistent with spin–orbit coupling, there is still no gap."]}, "run_times": {"this_property": ["HSE06 single point with band energies (6 atoms, 147 k-points, bands at 10 k-points): 20 s on 16 vCPUs (AMD EPYC).", "r²SCAN+SOC single point with band energies (6 atoms, 192 k-points, with a search for the band edges over many further k-points): 10 s on 16 vCPUs (AMD EPYC).", "HSE06+SOC single point with band energies (6 atoms, 147 k-points, bands at 3 k-points): 2.1 min on 16 vCPUs (AMD EPYC).", "Together these used 42 vCPU-minutes."]}}